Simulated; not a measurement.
{"formula": "Ba2LaMnTe5", "space_group": "Cmc2_1", "property": "refractive index and optical absorption", "method": {"name": "r²SCAN+rVV10 by independent particles, moved to HSE06's gap, without excitons, local fields, phonons or spin–orbit coupling", "program": "dft", "known_error": "We have no test on magnets, and in our tests on 54 other crystals with direct gaps over 1.2 eV, it missed the refractive index measured below the gap by 3% on average."}, "notes": ["Spin–orbit coupling, which is left out, narrows the band gap by an estimated 0.07 eV, and may move the onsets by as much.", "HSE06 can hold up moments and open a false gap in a compound that is really a metal, as many with one d electron or a mixed valence are.", "The onsets share the error of HSE06's gap. In our tests on eight chalcogenides of divalent manganese, HSE06 missed the measured gap by 0.3 eV on average, and was about 1 eV too narrow in the one oxide.", "The remaining notes are on the crystal's structure and ground state.", "Without a U, the gap in r²SCAN+rVV10 of a compound with moments on an open d shell can be several times too narrow.", "r²SCAN+rVV10 can choose the wrong magnetic order, or give one to a crystal that really has none."], "caution": "Some of these results are doubtful; see the notes after them.", "structure": {"cell": {"a": 4.728, "b": 19.282, "c": 14.367}, "sites": [["Ba", "4a", 0, 0.1274, 0], ["Ba", "4a", 0, 0.1182, 0.3399], ["La", "4a", 0, 0.183, 0.6766], ["Mn", "4a", 0, 0.4574, 0.075], ["Te", "4a", 0, 0.0162, 0.6619], ["Te", "4a", 0, 0.3159, 0.3294], ["Te", "4a", 0, 0.3225, 0.0161], ["Te", "4a", 0, 0.3432, 0.6712], ["Te", "4a", 0, 0.5111, 0.9054]], "relaxed_in": "r²SCAN+rVV10", "starting_structure": "a calculated one from the Alexandria database"}, "values": {"refractive_index_at_long_wavelengths": 3.15, "electronic_permittivity": 9.98, "refractive_index_at_589_nm": 2.42, "refractive_index_at_589_nm_by_polarisation": {"along a": 2.81, "along b": 2.0, "along c": 2.46}, "birefringence_at_long_wavelengths": 0.624, "birefringence_at_589_nm": 0.809, "abbe_number": null, "onset_of_direct_absorption_at_1_per_μm_eV": 0.78, "onset_above_band_gap_eV": 0.06, "onset_of_direct_absorption_at_10_per_μm_eV": 0.94, "direct_absorption_at_589_nm_per_μm": 10, "efficiency_of_an_ideal_solar_cell_0.5_μm_thick_by_direct_absorption_percent": 23.0}, "ground_state": {"method": "r²SCAN+rVV10", "program": "dft", "energy_above_hull_meV_per_atom": 73, "magnetic_order": "antiferromagnetic"}, "notes_on_the_results": {"notes": ["Every transition is moved up by 0.33 eV, which makes the least direct gap 0.74 eV, as in HSE06. That is also its band gap, to within 0.02 eV.", "The transition across r²SCAN+rVV10's least direct gap is weak: its Kane energy 2|p|²/m is 0.05 eV, as a mean over polarisations (0.00 along a, 0.00 along b and 0.15 along c). The first transition at that point whose mean Kane energy is 1 eV or more lies 1.95 eV higher.", "Some polarisation reaches 1 per μm at 0.75 eV, and at 0.84 eV all of them do, a spread of 0.10 eV. By axis, it is first reached at 0.84 eV along a, 0.84 eV along b and 0.75 eV along c.", "Up to 8 eV, the mean ε₂, smoothed by 0.1 eV, has peaks of 6.3 at 1.0 eV and 9.0 at 5.6 eV.", "Light of 589 nm lies above the direct gap, so the index there is the real part of a complex one, which we haven't tested and which can change fast with the wavelength. The mean index rises by 0.3050 from 656 to 486 nm, for an Abbe number of 4.7, which doesn't count, since the crystal absorbs at or near those wavelengths.", "The mean indices, the absorption, its onsets and the efficiency are from n and k averaged over the three principal polarisations, whose permittivities are the eigenvalues of the complex tensor. The electronic permittivity is the mean of those eigenvalues in the static limit, and so needn't be the mean index squared. At 589 nm the three polarisations have indices of 2.00, 2.46 and 2.81, and coefficients 4πk/λ of 23, 4.9 and 1.7 per μm. Where the polarisations differ much, a real film or powder can be far from their mean, depending on its grains' size and orientation.", "Sunlight (AM1.5G) offers 59.5 mA/cm² above the band gap of 0.72 eV, of which a film 500 nm thick on a mirror, with no reflection at its front, absorbs 56.4. With only the radiative loss of a perfect absorber with that gap, a film's efficiency would be 23.0%.", "In a magnet one shift for all transitions is crude, and those within an ion's own shell, which colour many such crystals, are missing. Its magnetic order, with its orbitals, has less symmetry than the given structure, and so adds to any difference between polarisations. Domains, or warmth, would average that part out. If p, d or f levels of Te form a band edge, spin–orbit coupling mixes them, which can brighten a weak or forbidden transition, though not one that parity forbids, and can shrink the spread between polarisations. r²SCAN+rVV10 misplaces the f levels of La, so the transitions from or to them are unreliable.", "The order of its spins splits polarisations that the given structure makes alike, so the spread of the onsets is unsure, and the birefringence may owe something to that order.", "The remaining notes are on the crystal's structure and ground state.", "Against the structure on which the magnetic orders were first compared, the lowest one's relaxation strains the crystal by up to 1.6% and shifts atoms by up to 0.14 Å.", "The ground state's band edges weren't searched for again with spin–orbit coupling, so its gap with that may be too wide."]}, "run_times": {"this_property": ["HSE06 single point with band energies, 2 runs (36 atoms, 4 k-points, bands at 3 k-points, spin-polarised): 2.9 to 3.0 min each on 32 vCPUs (AMD EPYC).", "PBEsol+U single point, 2 runs (36 atoms, 3 k-points, spin-polarised): 25 to 26 s each on 4 vCPUs (AMD EPYC).", "PBEsol+U search for the lowest filling of the orbitals (36 atoms, 3 k-points, spin-polarised, light settings): 85 s on 4 vCPUs (AMD EPYC).", "r²SCAN+rVV10 single point with independent-particle optics (36 atoms, 80 k-points, 40-point k-mesh for the optics, 580 bands, k·p interpolation between the k-points, spin-polarised): 16 min on 16 vCPUs (AMD EPYC).", "r²SCAN+rVV10 single point with independent-particle optics (36 atoms, 80 k-points, 1 k-point for the optics, 156 empty bands, spin-polarised): 30 min on 16 vCPUs (AMD EPYC).", "Together these used 15 vCPU-hours."]}}